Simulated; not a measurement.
{"formula": "SrSnO3", "space_group": "Cmcm", "property": "point defect", "of": {"defect": "interstitial Sr"}, "method": {"name": "r²SCAN supercell at one k-point, searched from several starting structures in PBEsol, corrected for its size, and set against HSE06's band edges", "program": "VASP 6.6.1, with our DFT code for the band edges and the permittivity, and pydefect 0.10.1 for the correction"}, "notes": ["Charges from +2 to 0 were calculated, in a supercell of 50 atoms whose images lie 9.5 Å apart. There, at one mean-value k-point, away from Γ, VASP relaxed seven defect structures with PBEsol, and then, with r²SCAN, the best at each charge that the defect held. A relaxation stops, often at its first step in the second functional, once it is predicted to gain under 4 meV more in the first or 8 meV in the second, and that gain is counted. One that runs out of steps may have up to 50 meV left. The size correction (after Kumagai and Oba) uses a static permittivity of 11.0 to 13.3 by axis.", "O₂ is taken as no richer than at 1000 K and 1 bar, and all else is at 0 K.", "Only its likeliest places were calculated, so a lower one may have been missed. Only the nearest neighbours are listed, so longer bonds may be left out. HSE06 often makes so wide a gap too narrow, by a few tenths of an eV or, in the widest, by over 2 eV, so levels may lie further from one edge or both than is given, and one just inside the true gap may be missed. The edges' error also passes into the formation energies of charged states, and of those with a shallow or localised carrier.", "The remaining notes are on the crystal's structure and ground state.", "The gap in r²SCAN is typically 20 to 30% too narrow, by our tests."], "caution": "Some of these results are doubtful; see the notes after them.", "structure": {"cell": {"a": 3.187, "b": 10.78, "c": 7.706}, "sites": [["Sr", "4c", 0, 0.2562, 0.25], ["Sn", "4a", 0, 0, 0], ["O", "4c", 0, 0.9337, 0.25], ["O", "8f", 0, 0.3748, 0.5489]], "relaxed_in": "r²SCAN", "starting_structure": "a calculated one from the Alexandria database"}, "values": {"host_band_gap_eV": 4.13, "stable_charges": [2, 0], "further_charges_may_be_stable": true, "transition_levels": [{"charges": "+2/0", "above_valence_band_eV": 3.6, "below_conduction_band_eV": 0.53}], "formation_energy_with_fermi_level_at_valence_band_top_eV": {"+2": 2.36, "0": 9.55}, "formation_energy_with_fermi_level_in_mid_gap_eV": 6.49, "growth_for_these_energies": {"favours_the_defect": "most", "chemical_potentials_from_elements_at_0_K_eV": {"Sr": -3.59}, "in_equilibrium_with": ["the phases into which the crystal would decompose, in its place", "elemental Sn", "solid Sr₃Sn₂O₇ from the Materials Project", "solid Sr₂Sn₃O₈ (structure by analogy)"]}, "opposite_growth": {"chemical_potentials_from_elements_at_0_K_eV": {"Sr": -5.37}, "in_equilibrium_with": ["the phases into which the crystal would decompose, in its place", "O₂ gas at 1000 K and 1 bar", "solid Sr₃Sn₂O₇ from the Materials Project", "solid Sr₂Sn₃O₈ (structure by analogy)"], "adds_to_formation_energy_eV": 1.77}}, "ground_state": {"method": "r²SCAN", "program": "our DFT code", "energy_above_hull_meV_per_atom": 68, "magnetic_order": "none"}, "notes_on_the_results": {"notes": ["Aligned by the mean electrostatic potential, HSE06's valence-band top lies 0.84 eV below r²SCAN's, and its conduction-band bottom 0.14 eV above r²SCAN's, whose gap is 3.15 eV with the supercell's settings. These values leave out spin–orbit coupling, which hardly changes the ground state's gap. Unless it is said below, a deep level stays put while those edges move, so its depth changes by that edge's shift.", "The level (+2/0) takes more than one electron at once, but there the charge +1 lies 0.05 eV higher with its electron self-trapped (and its self-interaction taken out), so near that a negative U isn't shown.", "At a charge of +2, it has 4 O at 2.15 to 2.58 Å and 1 Sr at 2.59 Å, and one Sr atom has moved 1.3 Å away from it. At a charge of 0, it has 5 O at 2.18 to 2.55 Å.", "These energies put the crystal 29 meV per atom above its competing phases of other formulas, which is within the functional's error, so it is taken as level with them, which narrows the chemical potentials' range or fixes them. From its element at 0 K, whatever else that would form, it costs 3.59 eV less.", "The following capture's numbers are only for information, and aren't settled, since one of its two states is never stable. At a charge of +1 the defect can capture a hole from the valence-band top, which frees 3.65 eV. The atoms then move, by 3.4 amu^½ Å in mass-weighted distance, and give 1.48 eV to phonons, so the emission peaks at 2.17 eV. Of that relaxation, 0.39 eV is the correction for the cell's size, mostly for the ions' polarisation beyond it. The motion and its forces are only those within the cell. By the forces that set off that motion, the phonons' mean energy is 51 meV, and so the Huang–Rhys factor is 29. That makes the band 0.65 eV wide at half its height in the cold, and 0.74 eV at 300 K. The two states' parabolas cross 0.80 eV up, which is the classical barrier to capture without light. Any error in HSE06's gap passes into these energies. This capture is at the level (+2/+1), 3.65 eV above the valence-band top and 0.48 eV below the conduction-band bottom. That isn't among the levels above, since the state at a charge of +1 misses being stable by 0.05 eV where it comes nearest. In that state the electron traps itself. 36% of its orbital is on one Sn, with 44% in all on five O nearby. The Sn's 6 bonds to O, of 2.05 to 2.17 Å, lengthen by between 0.00 and 0.35 Å.", "No run was made at a negative charge, since the search stops where PBEsol shows no level of the defect's own for more electrons, so such a state isn't ruled out.", "With the Fermi level at the valence-band top, the formation energy is 6.01 eV at a charge of +1. By these runs that charge is never stable.", "The remaining notes are on the crystal's structure and ground state.", "The crystal lies 68 meV per atom above another structure of this formula, a measured one (COD 9014162) in space group Pnma."], "on_the_method": {"known_error": "This sort of defect wasn't checked systematically, but donors' levels deeper than 0.1 eV were 0.4 eV from measured ones on average, and anion vacancies' 0.6 eV; formation energies were 0.5 eV off for Schottky and Frenkel pairs, nearly all in halides, and a like calculation of neutral oxygen vacancies was 0.8 eV off."}}, "run_times": {"this_property": ["Our DFT code, r²SCAN single point (10 atoms, 80 k-points): 4 s on 4 vCPUs (AMD EPYC).", "Our DFT code, HSE06 single point with band energies (10 atoms, 48 k-points, bands at 1 k-point): 31 s on 16 vCPUs (Intel Xeon).", "Our DFT code, r²SCAN single point with band energies (10 atoms, 144 k-points, bands at 4 k-points): 9 s on 4 vCPUs (Intel Xeon).", "Our DFT code, r²SCAN DFPT Γ-point phonons, permittivity and Born charges with their ground state (10 atoms, 80 k-points, further k-points of its own for the field's response): 31 s on 16 vCPUs (Intel Xeon).", "pydefect, finite-size charge corrections, 14 runs: 1 to 2 s each on 4 vCPUs (AMD EPYC), summing to 24 s.", "Its runs, timed or not, include those on the perfect crystal, and any on an element, but not those behind its hull of competing phases."]}}